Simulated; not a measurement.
{"formula": "PbVO3Cl", "space_group": "Pnma", "property": "large polarons", "method": {"name": "r²SCAN+rVV10, by Fröhlich's model and Feynman's solution of it, from the band masses, the Born charges and the vibrations at Γ, with the response to a field in r²SCAN", "program": "dft", "known_error": "In our tests on six simple semiconductors and halides, the electrons' coupling lay within 20% of the value that follows from measurements in five (listed by Devreese, arXiv:cond-mat/0004497) and was half of it in CuCl (whose measured phonon we took from memory), and holes, edges of d or f bands and compounds of Pb, Bi or Po weren't tested."}, "notes": ["Spin–orbit coupling is left out. Where an edge is made of the levels of Pb, other than s levels, it can change that carrier's mass severalfold, and the other values change with the mass.", "Masses are in electron masses, at the polar phonons' energy from each band edge, and α is the Fröhlich coupling. The model leaves out short-range forces, which can trap a carrier whatever its α.", "Here k is in the reciprocal vectors of the cell that is given.", "The remaining notes are on the crystal's structure and ground state.", "In our tests on thirteen oxides of pentavalent V, the gap in r²SCAN was from 13% narrower than the measured one to 30% wider, and more often wider."], "caution": "Some of these results are doubtful; see the notes after them.", "values": {"electron_frohlich_coupling": null, "electron_polaron_binding_meV": null, "electron_polaron_mass_m_e": null, "hole_frohlich_coupling": null, "hole_polaron_binding_meV": null, "hole_polaron_mass_m_e": null, "mean_longitudinal_polar_phonon_meV": 39}, "structure": {"cell": {"a": 10.026, "b": 5.247, "c": 7.093}, "sites": [["Pb", "4c", 0.1743, 0.25, 0.1051], ["V", "4c", 0.0287, 0.25, 0.5684], ["O", "4c", 0.1404, 0.25, 0.7313], ["O", "8d", 0.0894, 0.0061, 0.3875], ["Cl", "4c", 0.3951, 0.25, 0.4461]], "relaxed_in": "r²SCAN+rVV10", "starting_structure": "a measured one from the Crystallography Open Database"}, "ground_state": {"method": "r²SCAN+rVV10", "program": "dft", "energy_above_hull_meV_per_atom": 0, "magnetic_order": "none"}, "notes_on_the_results": {"notes": ["ε∞ is 5.21 and ε₀ is 25.4, and 1/ε∞ − 1/ε₀, as a mean over directions, is 0.151. The longitudinal polar modes that screen most lie between 15 and 82 meV. One mean stands for them only roughly.", "Electrons, at the zone-boundary point k = (0.5, 0, 0.5): the conductivity mass is 3.4, and α uses ⟨√m⟩² = 4.2, over 2 bands. Summed over the polar modes, α is 6.35, and with a mean phonon of 37 meV the length √(ħ/2mω) is 4.9 Å. The polaron is bound by 267 meV, and its mass is 180. With the band's anisotropy, the coupling is taken to add to the polaron's mass as α = 8.76 would in a round band. The bands' mixing, which is left out, would make the polaron heavier. By direction and band, the masses run from about 1.6 to 25 or more, so one mass stands for them only roughly. The polaron's binding and mass are unsure, since so strongly coupled a carrier may well trap itself and hop, which a large polaron's model doesn't describe. None of these numbers for the electrons counts as a value, since in r²SCAN+rVV10 another valley at a point near k = (0, 0, 0.46), or a flat stretch of the band, lies within 0.05 eV of their edge, and the model leaves that out.", "Holes, at a point near k = (0.13, 0, 0): the conductivity mass is 2.4, and α uses ⟨√m⟩² = 3.0. Summed over the polar modes, α is 5.24, and with a mean phonon of 39 meV the length √(ħ/2mω) is 5.7 Å. The polaron is bound by 222 meV, and its mass is 22. With the band's anisotropy, the coupling is taken to add to the polaron's mass as α = 6.41 would in a round band. By direction and band, the masses run from about 1.3 to 12 or more, so one mass stands for them only roughly. The polaron's mass is unsure, since at so strong a coupling it rises steeply with any error in α, and the carrier may trap itself. None of these numbers for the holes counts as a value, since in r²SCAN+rVV10 another valley at the zone-boundary point k = (0, 0.5, 0.5), or a flat stretch of the band, lies within 0.05 eV of their edge, and the model leaves that out.", "The lowest vibration at Γ, at 19 cm⁻¹, is too near zero to tell whether the crystal would distort."]}, "run_times": {"this_property": ["r²SCAN+rVV10 finite-difference Γ-point phonons with their ground state (24 atoms, 54 k-points): 3.2 min on 16 vCPUs (AMD EPYC).", "r²SCAN DFPT permittivity and Born charges with their ground state (24 atoms, 54 k-points, further k-points of its own for the field's response): 14 s on 16 vCPUs (AMD EPYC).", "r²SCAN+rVV10 single point with band energies, 6 runs (24 atoms, 36 k-points): from 8 s (bands at 14 k-points) to 19 s (bands at 98 k-points) on 16 vCPUs (AMD EPYC), summing to 71 s.", "Together these used 75 vCPU-minutes."]}}